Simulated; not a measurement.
{"formula": "Cr5Ir", "space_group": "P4/mmm", "property": "magnetic ground state among collinear orders", "method": {"name": "r²SCAN", "program": "dft", "known_error": "On metals of V to Ni other than oxides and halides in our tests, it told rightly whether a magnet has a net moment or is an antiferromagnet in 82 of 96, made strong magnets' net moments 14% too large on average, and gave moments to 13 of 22 that have no magnetic order. Its competing phases and elements may have used any of our builds. Put on one zero, their energies agreed within 0.13 meV per atom in nine of ten, but about one magnetic run in fifty ended in another state."}, "notes": ["The moments are spins alone, and a site's is that within a sphere whose radius is about 0.4 of its atom's shortest bond.", "A label such as Cr1 counts that element's sites, in the structure's order.", "The values with spin–orbit coupling rest on a further run, with no atom moved and the spins started along c. All the others leave it out.", "The polarisation is averaged over about 0.1 eV.", "Moments that are too large can reverse the polarisation's sign, as they do in iron.", "r²SCAN puts the magnetic metals Cr, Fe and Co too low in energy beside many of their compounds, so one that has been made can seem unstable, most of all where that element is among its competing phases.", "In our tests r²SCAN made most magnetic metals' net moments too large, a few by over half. A weak moment can be several times too large, and even a large one may not be real.", "r²SCAN's large moments on Cr made several metals' volumes over 5% too large in our tests."], "caution": "Some of these results are doubtful; see the notes after them.", "values": {"magnetic_order": "ferrimagnetic", "kind_of_order_is_decided_in_this_method": true, "net_moment_μB_per_formula_unit": 3.0, "magnetisation_T": 0.44, "site_moments_μB": {"Cr1": 2.47, "Cr2": 2.53, "Cr3": -2.38, "Ir": 0.15}, "spin_polarisation_at_fermi_level_percent": 87, "with_spin_orbit": {"sizes_of_spin_moments_μB": {"Cr": {"from": 2.38, "to": 2.54}, "Ir": 0.13}, "net_spin_moment_μB_per_formula_unit": 3.01}, "without_it_on_the_same_k_points": {"sizes_of_spin_moments_μB": {"Cr": {"from": 2.38, "to": 2.54}, "Ir": 0.16}, "net_spin_moment_μB_per_formula_unit": 3.03}, "list_of_orders": [{"order": "the ground state's order (spins opposed in all of the Cr2–Cr3 pairs at 2.53 Å, all of the Cr1–Cr3 pairs at 2.56 Å, none of the Cr1–Cr2 pairs at 2.90 Å, none of the Cr1–Cr1 pairs at 2.96 Å and none of the Cr2–Cr2 pairs at 3.24 Å)", "energy_meV_per_magnetic_atom": 0}, {"order": "spins opposed in all of the Cr2–Cr3 pairs at 2.53 Å, all of the Cr1–Cr3 pairs at 2.56 Å, none of the Cr1–Cr2 pairs at 2.90 Å, none of the Cr1–Cr1 pairs at 2.96 Å and all of the Cr2–Cr2 pairs at 3.24 Å", "energy_meV_per_magnetic_atom": 18.5}, {"order": "spins opposed in all of the Cr2–Cr3 pairs at 2.53 Å, half of the Cr1–Cr3 pairs at 2.56 Å, half of the Cr1–Cr2 pairs at 2.90 Å, none of the Cr1–Cr1 pairs at 2.96 Å and all of the Cr2–Cr2 pairs at 3.24 Å (1.3 to 2.5 μB on Cr)", "energy_meV_per_magnetic_atom": 226}]}, "structure": {"cell": {"a": 2.956, "c": 9.037}, "sites": [["Cr", "1a", 0, 0, 0], ["Cr", "2g", 0, 0, 0.3209], ["Cr", "2h", 0.5, 0.5, 0.164], ["Ir", "1d", 0.5, 0.5, 0.5]], "relaxed_in": "r²SCAN", "starting_structure": "a calculated one from the Alexandria database"}, "ground_state": {"method": "r²SCAN", "program": "dft", "energy_above_hull_meV_per_atom": 100}, "notes_on_the_results": {"notes": ["By their coarse meshes of k-points, the list's energies can be several meV off.", "Spins are opposed in all of the Cr2–Cr3 pairs at 2.53 Å and in all of the Cr1–Cr3 pairs at 2.56 Å.", "This is the lowest state found from 29 collinear starts. The list's distances and energies, per Cr, are from rougher runs with fewer k-points, on the structure relaxed from parallel spins. Some spins of a parallel start turned over by themselves, so there is no relaxed parallel state to compare with. The list leaves out further states, from +227 up."]}}